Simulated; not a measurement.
{"formula": "AgFeOSe", "space_group": "P4/nmm", "property": "magnetic ground state among collinear orders", "method": {"name": "r²SCAN", "program": "dft", "known_error": "On insulators without a U in our tests, it told rightly whether a magnet has a net moment or is an antiferromagnet in 124 of 135, missed measured ordered moments by 0.4 μB on average, and gave an order to 9 of 22 that really have none. Its competing phases and elements may have used any of our builds. Put on one zero, their energies agreed within 0.13 meV per atom in nine of ten, but about one magnetic run in fifty ended in another state."}, "notes": ["The moments are spins alone, and a site's is that within a sphere whose radius is about 0.4 of its atom's shortest bond."], "caution": "Some of these results are doubtful; see the notes after them.", "structure": {"origin_choice": 2, "cell": {"a": 3.813, "c": 9.371}, "sites": [["Ag", "2c", 0.25, 0.25, 0.3593], ["Fe", "2c", 0.25, 0.25, 0.9295], ["O", "2a", 0.75, 0.25, 0], ["Se", "2c", 0.25, 0.25, 0.6772]], "relaxed_in": "r²SCAN", "starting_structure": "a calculated one from the Open Quantum Materials Database"}, "values": {"magnetic_order": "antiferromagnetic", "kind_of_order_is_decided_in_this_method": true, "net_moment_μB_per_formula_unit": 0.0, "site_moments_μB": {"Fe": [3.59, -3.59], "Se": [0.1, -0.1]}, "list_of_orders": [{"order": "the ground state's order (spins opposed in half of the Fe–Fe pairs at 2.99 Å, all at 3.83 Å and half at 8.54 Å)", "energy_meV_per_magnetic_atom": -191}, {"order": "spins opposed in 1/4 of the Fe–Fe pairs at 2.99 Å, half at 3.83 Å and 3/4 at 8.54 Å", "energy_meV_per_magnetic_atom": -102}, {"order": "spins opposed in half of the Fe–Fe pairs at 2.99 Å, half at 3.83 Å and half at 8.54 Å", "energy_meV_per_magnetic_atom": -88}, {"order": "spins opposed in 3/4 of the Fe–Fe pairs at 2.99 Å, half at 3.83 Å and 3/4 at 8.54 Å", "energy_meV_per_magnetic_atom": -79}, {"order": "parallel spins", "energy_meV_per_magnetic_atom": 0}]}, "ground_state": {"method": "r²SCAN", "program": "dft", "energy_above_hull_meV_per_atom": 63}, "notes_on_the_results": {"notes": ["By their coarse meshes of k-points, the list's energies can be several meV off.", "In a separate calculation of its elastic constants at 0 K, a strain lowered the structure's energy, so it came out mechanically unstable. These values are for it undistorted.", "The crystal's relaxation began in space group Aem2 with 8 atoms in the primitive cell, and ended within 0.03 Å of the higher symmetry of space group P4/nmm.", "Spins are opposed in half of the Fe–Fe pairs at 3.00 Å and in all at 3.81 Å. The spins form alternating (110) layers, 2.7 Å apart. The pairs that O bridges at over 140° are Fe–O–Fe at 3.81 Å (142°), all opposed.", "This is the lowest state found from nine collinear starts. The list's distances and energies, per Fe, are from rougher runs with fewer k-points, on the structure relaxed from parallel spins. With the two compared states relaxed and with the full k-points, this state lies 206 meV per Fe below parallel spins. The list leaves out further states, from −18.0 up.", "Without a U, the gap in r²SCAN of a compound with moments on an open d shell can be several times too narrow."]}}